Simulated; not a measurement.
{"formula": "Sm2O2Se", "space_group": "P-3m1", "property": "Seebeck coefficient against doping and temperature", "of": {"carriers": "holes"}, "method": {"name": "Boltzmann equation at a constant relaxation time, on r²SCAN's bands with spin–orbit coupling", "program": "VASP 6.6.1 and BoltzTraP2 26.3.1", "known_error": "In our only tests with gaps over 1 eV in r²SCAN, on three oxides and TiCoSb, whose gaps reach 2.2 eV, it fell short of all 14 measured coefficients, typically by a third."}, "notes": ["The bands are VASP's, with its own PAW files, since our DFT code can't give spin–orbit coupling with the PAW files that we made to hold 4f in the core. So their gap without the coupling can differ from the ground state's.", "BoltzTraP2 interpolated the bands from 153 k-points that symmetry leaves distinct, and misses further points near the edges by about 1 meV.", "Each mass is that of one parabolic band with as many holes and the same conductivity or Seebeck coefficient.", "The values without an axis are for grains of all orientations side by side.", "While one sign of carrier conducts, the coefficient depends on how the relaxation time changes with energy, and not on its length. The second set of values has scattering in proportion to the density of states, which in doped crystals missed measurements by more, nearly always falling short, and sometimes had the wrong sign.", "Doping only moves the Fermi level in the static crystal's bands, which is crude at 10²¹ per cm³. Phonon drag and polarons are left out, and whether the crystal can be so doped or so heated isn't calculated.", "The remaining notes are on the crystal's structure and ground state.", "Sm is calculated as trivalent, with its 4f electrons held in the core, so their moment and levels are left out. Its PAW file is pslibrary's, regenerated with an added f projector that was set by agreement with VASP.", "Sm's empty 4f level may really lie below the conduction band, and narrow the gap.", "The gap in r²SCAN is usually too narrow, unless a real 4f level lies inside it."], "caution": "Some of these results are doubtful; see the notes after them.", "structure": {"cell": {"a": 3.935, "c": 6.943}, "sites": [["Sm", "2d", "1/3", "2/3", 0.2895], ["O", "2d", "1/3", "2/3", 0.6254], ["Se", "1a", 0, 0, 0]], "relaxed_in": "r²SCAN", "starting_structure": "a measured one from the Crystallography Open Database"}, "values": {"net_doping_per_cm3": [1e+18, 1e+19, 1e+20, 1e+21], "seebeck_coefficient_microvolt_per_K": {"300 K": [484, 290, 125, 37], "600 K": [586, 389, 203, 75], "900 K": [648, 451, 259, 109]}, "seebeck_coefficient_with_scattering_by_density_of_states_microvolt_per_K": {"300 K": [418, 226, 72, 3], "600 K": [518, 321, 142, 26], "900 K": [577, 380, 191, 51]}, "seebeck_coefficient_by_axis_microvolt_per_K": {"a": {"300 K": [485, 291, 127, 37], "600 K": [589, 392, 205, 76], "900 K": [650, 453, 261, 110]}, "c": {"300 K": [466, 271, 100, 32], "600 K": [554, 357, 171, 59], "900 K": [613, 416, 225, 89]}}, "conductivity_over_relaxation_time_1e18_per_ohm_m_s": {"300 K": [0.036, 0.36, 3.3, 23], "600 K": [0.032, 0.32, 3.0, 23], "900 K": [0.028, 0.28, 2.7, 22]}, "conductivity_over_relaxation_time_by_axis_1e18_per_ohm_m_s": {"a": {"300 K": [0.05, 0.5, 4.6, 33], "600 K": [0.045, 0.44, 4.3, 33], "900 K": [0.04, 0.4, 3.9, 32]}, "c": {"300 K": [0.009, 0.088, 0.71, 2.9], "600 K": [0.0064, 0.063, 0.55, 2.8], "900 K": [0.0049, 0.048, 0.44, 2.7]}}, "fermi_level_below_the_valence_band_top_eV": {"300 K": [-0.08, -0.02, 0.07, 0.3], "600 K": [-0.22, -0.1, 0.04, 0.28], "900 K": [-0.39, -0.21, -0.02, 0.26]}, "conductivity_mass_in_electron_masses": {"300 K": [0.77, 0.78, 0.85, 1.2], "600 K": [0.88, 0.89, 0.93, 1.2], "900 K": [0.99, 1.0, 1.0, 1.3]}, "seebeck_mass_in_electron_masses": {"300 K": [0.93, 0.94, 1.0, 1.2], "600 K": [1.0, 1.0, 1.1, 1.3], "900 K": [1.1, 1.1, 1.1, 1.3]}, "highest_power_factor_over_relaxation_time_1e10_W_per_m_K2_s": {"300 K": 5.2, "600 K": 14, "900 K": 26}, "doping_at_that_power_factor_per_cm3": {"300 K": 1e+20, "600 K": 2e+20, "900 K": 1e+21}, "seebeck_coefficient_at_that_power_factor_microvolt_per_K": {"300 K": 119, "600 K": 142, "900 K": 109}, "gap_of_these_bands_eV": 2.34}, "ground_state": {"method": "r²SCAN", "program": "our DFT code", "energy_above_hull_meV_per_atom": 0, "magnetic_order_without_4f_moments": "none"}, "notes_on_the_results": {"notes": ["The bands have a gap of 2.34 eV, against a gap of 2.49 eV without spin–orbit coupling. The 4f electrons of Sm are held in the core. That leaves out their moments, which would scatter the carriers, and their levels, which may lie in the gap and trap them.", "Within 0.3 eV of their top, the valence bands have maxima at A (one valley) and at A (one valley, 0.28 eV lower). Valleys with a barrier of under 15 meV between them count as one.", "The highest power factor is sought among the dopings of 10¹⁷ to 10²¹ per cm³ that give the coefficient the carriers' own sign, and leave the Fermi level within 0.5 eV of the gap. At 900 K it is still rising at one of those limits.", "The remaining notes are on the crystal's structure and ground state.", "Learned potentials relaxed some other structures of this formula and put them higher, and DFT didn't calculate them, so one may still be lower."]}, "run_times": {"this_property": ["VASP, r²SCAN single point, 2 runs (5 atoms): 21 s (75 k-points, light settings) and 35 s (243 k-points) on 4 vCPUs.", "VASP, r²SCAN single point with band energies (5 atoms, 144 k-points, bands at 89 k-points): 61 s on 4 vCPUs (Intel Xeon).", "VASP, r²SCAN+SOC single point with band energies, 3 runs (5 atoms, 144 k-points): from 3.5 min (bands at 54 k-points) to 5.8 min (bands at 47 k-points) on 16 vCPUs (AMD EPYC), summing to 13 min.", "BoltzTraP2, band interpolation and Boltzmann transport (5 atoms, 4 bands, 153 irreducible k-points): 8 s on 4 vCPUs (AMD EPYC).", "BoltzTraP2, band interpolation and search for valleys (5 atoms, 4 bands, 153 irreducible k-points): 4 s on 4 vCPUs (AMD EPYC).", "Together these used 3.6 vCPU-hours."]}}